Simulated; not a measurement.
{"formula": "SrRh6Ga12", "space_group": "R-3m", "property": "Bader charges", "method": {"name": "r²SCAN, with Bader's analysis of the density", "program": "our DFT code", "known_error": "In our tests on over 100 crystals, our DFT code's and VASP's mean charges of an element differed by 0.01 e in the median, and by about 0.3 e at most, in perchlorates, where our DFT code's match a calculation with all the electrons."}, "notes": ["Sites are numbered by element in the order of the structure's list, and are given only where an element's atoms differ by 0.05 e or more.", "A Bader charge is not an oxidation state: in a salt it's usually smaller, and in an alloy it also counts how the atoms share the space.", "Our own script averages the atoms' charges, and gives any maximum of the density on a bond between two like atoms of a non-metal or metalloid to those atoms.", "Electrons between the atoms, as in an electride, count as an atom's unless the density has a maximum there."], "values": {"mean_charges_e": {"Sr": 1.44, "Rh": -0.91, "Ga": 0.34}, "charges_of_unlike_sites_e": {"Ga1": 0.4, "Ga2": 0.28}, "mean_basin_volumes_Å3": {"Sr": 20.4, "Rh": 19.5, "Ga": 15.2}}, "structure": {"cell": {"a": 11.336, "c": 8.614}, "sites": [["Sr", "3a", 0, 0, 0], ["Rh", "18h", 0.1382, 0.8618, 0.5884], ["Ga", "18g", 0.3838, 0, 0.5], ["Ga", "18h", 0.0936, 0.9064, 0.3185]], "relaxed_in": "r²SCAN", "starting_structure": "a calculated one from the Alexandria database"}, "ground_state": {"method": "r²SCAN", "program": "our DFT code", "energy_above_hull_meV_per_atom": 45, "magnetic_order": "none"}, "run_times": {"this_property": ["Our DFT code, r²SCAN single point with Bader charges (19 atoms, 7×7×7 k-mesh): 37 s on 16 vCPUs (Intel Xeon)."]}}